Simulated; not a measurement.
{"material": "Cr₃Ge on InAlAs₂(001)", "family": "metallic compounds on III–V and II–VI semiconductors", "design": {"semiconductor": "InAlAs2", "face": "(001)", "contact": "Cr3Ge"}, "name": "Cr₃Ge on InAlAs₂(001)", "semiconductor": "InAlAs2", "semiconductor_face": "(001)", "contact": "Cr3Ge", "contact_structure": "A15", "contact_space_group": "Pm-3n", "spin": "none, so any magnetic order is left out", "terminating_element": null, "segregated_element": null, "method": "Periodic cells of alternating semiconductor and contact, each with two interfaces and its own orientation of the contact, which takes the strain. The learned potential PET-MAD chose each cell's endings and arrangement. Our DFT code then relaxed all but the semiconductor's middle in r²SCAN (PAW, 480 eV). A barrier joins r²SCAN's Fermi level to the bulk's HSE06 band edges through the electrostatic potential in that middle, with spin–orbit coupling in the valence edge. It and the interface energy are means of the cell's two interfaces. The interface energy is against the bulk semiconductor and the strained contact, whose strain energy is the learned potential's, at the chemical potentials given, which are in the middle of any range that is left free, and against the pure element for any added atoms. That with no reservoir has each cell at the potentials that favour it least, of those that the two crystals allow with the difference between the two mixed elements held as given. A relaxation has settled once its forces are under 0.12 eV/Å and the next step promises under 0.03 eV, or once they are under 0.35 eV/Å and two steps have gained under 0.03 eV.", "check_against_measurements": {"summary": "This method failed its comparison with measurements on such contacts. Against 47 published barriers of cleanly laid contacts on III–V crystals, nearly all pure metals and two on an antimony-covered face, it was 0.30 eV off (root mean square), and 0.19 eV too low on average. The difference between two contacts on one crystal was 0.22 eV off, which is worse than the 0.17 eV of predicting none, though the difference between two semiconductors under one metal did beat that. These compounds, the ordered alloys and interface energies are unchecked. So these values are this method's, and aren't known to be a real contact's.", "properties": {}}, "notes": ["with one cell, the barrier is that of the arrangement found, and another search could give a different one", "arsenic's chemical potential is against its layers as r²SCAN relaxed them, which lie much further apart than in grey arsenic", "every interface is clean and at 0 K; the search lets the outer 3 to 4 Å of each crystal mix, which for a reactive metal can take up most or all of the contact, as that may be only 11 Å thick", "the search is short and can miss the lowest arrangement, and the barriers have no image lowering or band bending", "the k-mesh is shifted to leave out the zone's centre, so states at a band's very edge aren't sampled; a negative barrier means that the Fermi level lies in the band, and its size is rough", "VASP supplied the band edges' small steps from the k-mesh to the true extrema, and the spin–orbit shift", "the two mixed elements' chemical potentials differ as the energies of formation of InAs and AlAs do, or as nearly as the contact allows", "InAlAs₂ is an ordered crystal, which stands for the alloy with equal parts"], "caution": "Some of these results are doubtful; see the notes after them.", "electron_barrier_eV": 0.43, "hole_barrier_eV": 0.93, "hse06_band_gap_eV": 1.36, "interface_energy_J_per_m2": 1.72, "interface_energy_with_no_reservoir_J_per_m2": 1.96, "values_are": "means over the cells", "cells_without_a_result": 0, "barrier_standard_error_eV": 0.14, "barrier_standard_error_is": "from the 0.14 eV by which such a contact's cells usually scatter", "chemical_potentials_against_the_elements_eV": {"In": -0.37, "Al": -0.85, "As": -0.37, "Cr": -0.07, "Ge": -0.22}, "cells": [{"contact_face": "(100)", "contact_strains_percent": [2.2, 2.2], "area_angstrom2": 86.3, "formula": "Al20As46Cr85Ge27In20", "electron_barrier_eV": 0.43, "hole_barrier_eV": 0.93, "interface_energy_J_per_m2": 1.72, "rough_electron_barriers_at_the_semiconductors_upper_and_lower_faces_from_the_field_in_its_middle_eV": [0.5, 0.36], "k_mesh": [4, 4, 1], "largest_force_eV_per_angstrom": 0.104, "relaxation_settled": true, "thickest_mixed_layer_angstrom": 1.0, "contact_atoms": 112, "contact_atoms_over_3.6_angstrom_from_the_semiconductors": 78, "structure_from_the_learned_potential": {"lattice_angstrom": [[4.156, 8.311, 0.0], [-8.311, 4.156, 0.0], [4.278, 2.711, 40.988]], "species": ["Cr", "Cr", "Cr", "Cr", "Cr", "Cr", "Cr", "Cr", "Cr", "Cr", "Cr", "Cr", "Ge", "As", "Ge", "Ge", "Cr", "Cr", "Cr", "Cr", "As", "As", "As", "As", "In", "In", "In", "In", "In", "As", "As", "As", "As", "As", "As", "Al", "Al", "Al", "Al", "Al", "As", "As", "As", "As", "As", "In", "In", "In", "In", "In", "As", "As", "As", "As", "As", "Al", "Al", "Al", "Al", "Al", "As", "As", "As", "As", "As", "In", "In", "In", "In", "In", "As", "As", "As", "As", "As", "Al", "Al", "Al", "Al", "Al", "As", "As", "As", "As", "As", "In", "In", "In", "In", "In", "As", "As", "As", "As", "As", "Al", "Al", "Al", "Al", "Al", "As", "As", "As", "As", "As", "Cr", "Cr", "Cr", "Ge", "Ge", "Ge", "Cr", "Cr", "Cr", "Cr", "Ge", "Cr", "Cr", "Cr", "Cr", "Cr", "Cr", "Ge", "Ge", "Cr", "Cr", "Cr", "Cr", "Cr", "Cr", "Cr", "Ge", "Cr", "Ge", "Cr", "Cr", "Cr", "Cr", "Ge", "Ge", "Ge", "Ge", "Cr", "Cr", "Cr", "Cr", "Cr", "Cr", "Cr", "Cr", "Cr", "Cr", "Cr", "Cr", "Cr", "Cr", "Cr", "Cr", "Cr", "Cr", "Cr", "Cr", "Ge", "Ge", "Ge", "Ge", "Cr", "Cr", "Cr", "Cr", "Ge", "Ge", "Ge", "Ge", "Cr", "Cr", "Cr", "Cr", "Cr", "Cr", "Cr", "Cr", "Cr", "Cr", "Cr", "Cr", "Cr", "Cr", "Cr", "Cr", "Cr", "Cr", "Cr", "Cr", "Ge", "Ge", "Ge", "Ge"], "cartesian_positions_angstrom": [[-1.147, 5.61, -15.256], [-3.195, 11.8, -15.257], [-5.281, 7.66, -15.237], [0.932, 9.759, -15.204], [-3.11, 9.166, -14.323], [-1.244, 8.25, -14.314], [0.834, 2.032, -14.27], [-5.173, 5.024, -14.26], [-3.334, 4.09, -14.245], [-1.018, 2.974, -14.256], [1.04, 7.108, -14.191], [2.933, 6.161, -14.181], [3.082, 8.726, -14.163], [0.923, 4.584, -14.017], [-3.196, 6.627, -14.033], [-1.182, 10.804, -14.028], [-5.339, 7.625, -13.209], [0.94, 9.776, -13.235], [-1.142, 5.618, -13.093], [-3.227, 11.736, -12.98], [-6.379, 5.544, -12.196], [-4.109, 9.452, -12.159], [-2.154, 3.551, -12.16], [-0.294, 7.816, -12.151], [2.504, 7.669, -11.591], [-2.2, 10.912, -10.552], [-1.91, 6.077, -10.492], [-2.089, 1.797, -10.124], [-6.164, 7.03, -9.975], [2.078, 5.676, -9.783], [-3.968, 6.293, -8.714], [-0.162, 10.401, -8.743], [0.014, 2.134, -8.579], [0.006, 6.167, -8.534], [-4.132, 10.371, -8.567], [-4.168, 4.167, -7.355], [-4.065, 8.299, -7.226], [-0.013, 0.019, -7.242], [-0.034, 4.133, -7.143], [-0.013, 8.354, -7.302], [-6.22, 4.157, -5.94], [-6.192, 8.296, -5.909], [2.056, 8.335, -5.929], [-2.144, 4.155, -5.9], [-2.026, 8.308, -5.885], [-2.078, 10.389, -4.298], [-6.233, 6.233, -4.298], [2.078, 6.233, -4.298], [-2.078, 2.078, -4.298], [-2.078, 6.233, -4.298], [-4.156, 2.078, -2.695], [-4.156, 6.233, -2.695], [-4.156, 10.389, -2.695], [0.0, 2.078, -2.695], [0.0, 6.233, -2.695], [-4.156, 4.156, -1.348], [-4.156, 8.311, -1.348], [0.0, 0.0, -1.348], [0.0, 4.156, -1.348], [0.0, 8.311, -1.348], [-6.233, 4.156, 0.0], [-6.233, 8.311, 0.0], [2.078, 8.311, 0.0], [-2.078, 4.156, 0.0], [-2.078, 8.311, 0.0], [-2.078, 10.389, 1.603], [-6.233, 6.233, 1.603], [2.078, 6.233, 1.603], [-2.078, 2.078, 1.603], [-2.078, 6.233, 1.603], [-4.156, 2.078, 3.206], [-4.156, 6.233, 3.206], [-4.156, 10.389, 3.206], [0.0, 2.078, 3.206], [0.0, 6.233, 3.206], [-4.156, 4.156, 4.554], [-4.156, 8.311, 4.554], [0.0, 0.0, 4.554], [0.0, 4.156, 4.554], [0.0, 8.311, 4.554], [-6.196, 4.046, 5.944], [-6.218, 8.233, 5.876], [2.064, 8.377, 5.878], [-2.118, 4.26, 5.942], [-2.08, 8.293, 5.915], [2.08, 6.225, 7.326], [-2.278, 2.163, 7.472], [-6.074, 6.144, 7.488], [-1.93, 10.278, 7.615], [-2.234, 6.32, 7.646], [-0.027, 2.067, 8.791], [0.054, 6.332, 8.956], [-4.19, 10.25, 8.953], [0.063, 10.292, 9.406], [-4.245, 6.32, 9.45], [4.082, 8.263, 9.961], [0.071, 4.159, 9.993], [-4.275, 4.113, 10.791], [0.299, 8.028, 10.792], [-4.409, 8.624, 10.839], [-2.072, 8.098, 11.301], [-1.844, 3.96, 11.427], [-6.606, 4.652, 11.465], [1.466, 4.755, 11.908], [2.728, 7.766, 11.924], [-3.078, 6.114, 12.321], [-5.042, 9.851, 13.248], [0.975, 6.793, 13.271], [0.938, 9.451, 13.284], [-3.016, 11.349, 13.301], [-5.12, 7.189, 13.327], [-3.196, 8.839, 13.342], [-5.094, 4.655, 13.381], [-0.911, 7.725, 13.366], [-3.177, 3.646, 13.422], [-0.969, 5.214, 13.43], [-1.031, 2.55, 13.468], [-7.275, 5.768, 13.492], [1.086, 4.075, 14.23], [3.146, 8.381, 14.25], [-3.06, 6.184, 14.382], [-1.024, 10.406, 14.439], [2.109, 6.22, 15.442], [-2.061, 8.283, 15.532], [-6.745, 4.181, 15.54], [-4.637, 8.324, 15.57], [0.549, 8.293, 15.561], [-2.558, 2.087, 15.571], [-1.542, 4.115, 15.585], [-5.703, 6.2, 15.582], [-3.63, 10.352, 15.58], [-4.134, 4.173, 15.637], [-0.459, 6.272, 15.626], [0.02, 2.087, 15.663], [3.127, 8.281, 16.651], [-1.03, 10.368, 16.604], [1.087, 4.174, 16.668], [-3.077, 6.234, 16.769], [-3.079, 11.431, 17.798], [1.054, 9.352, 17.807], [-5.178, 7.272, 17.807], [-0.997, 5.17, 17.817], [-1.048, 2.598, 17.84], [-5.198, 4.682, 17.839], [1.067, 6.753, 17.775], [-3.104, 8.836, 17.794], [-7.219, 5.692, 17.836], [-3.069, 3.614, 17.835], [-5.161, 9.868, 17.773], [-0.999, 7.777, 17.798], [3.142, 8.301, 18.898], [-1.017, 10.384, 18.95], [1.075, 4.154, 18.886], [-3.087, 6.229, 18.891], [-6.719, 4.164, 20.057], [-2.561, 2.091, 20.051], [-4.637, 8.33, 20.048], [-0.478, 6.253, 20.043], [-5.697, 6.205, 20.052], [-1.542, 4.124, 20.055], [-3.615, 10.37, 20.05], [0.536, 8.285, 20.044], [0.031, 2.078, 20.063], [-4.124, 4.159, 20.071], [2.105, 6.228, 20.048], [-2.053, 8.301, 20.057], [3.147, 8.3, 21.195], [-1.019, 10.382, 21.193], [1.071, 4.152, 21.235], [-3.088, 6.23, 21.212], [-3.093, 11.43, 22.311], [1.066, 9.336, 22.278], [-5.155, 7.252, 22.283], [-1.024, 5.201, 22.276], [-1.031, 2.602, 22.312], [-5.191, 4.672, 22.313], [1.051, 6.751, 22.308], [-3.108, 8.84, 22.309], [-7.229, 5.7, 22.312], [-3.074, 3.614, 22.314], [-5.154, 9.854, 22.308], [-0.996, 7.782, 22.309], [3.138, 8.309, 23.4], [-1.009, 10.376, 23.382], [1.068, 4.152, 23.351], [-3.089, 6.223, 23.417], [-6.744, 4.122, 24.592], [-2.587, 2.037, 24.533], [-4.656, 8.294, 24.52], [-0.508, 6.197, 24.548], [-5.67, 6.25, 24.552], [-1.519, 4.182, 24.536], [-3.593, 10.413, 24.57], [0.56, 8.336, 24.55], [0.052, 2.073, 24.56], [-4.155, 4.154, 24.558], [2.102, 6.231, 24.565], [-2.05, 8.305, 24.558]]}, "structure_relaxed_in_r2scan": {"lattice_angstrom": [[4.156, 8.311, 0.0], [-8.311, 4.156, 0.0], [4.27, 2.722, 40.942]], "species": ["Cr", "Cr", "Cr", "Cr", "Cr", "Cr", "Cr", "Cr", "Cr", "Cr", "Cr", "Cr", "Ge", "As", "Ge", "Ge", "Cr", "Cr", "Cr", "Cr", "As", "As", "As", "As", "In", "In", "In", "In", "In", "As", "As", "As", "As", "As", "As", "Al", "Al", "Al", "Al", "Al", "As", "As", "As", "As", "As", "In", "In", "In", "In", "In", "As", "As", "As", "As", "As", "Al", "Al", "Al", "Al", "Al", "As", "As", "As", "As", "As", "In", "In", "In", "In", "In", "As", "As", "As", "As", "As", "Al", "Al", "Al", "Al", "Al", "As", "As", "As", "As", "As", "In", "In", "In", "In", "In", "As", "As", "As", "As", "As", "Al", "Al", "Al", "Al", "Al", "As", "As", "As", "As", "As", "Cr", "Cr", "Cr", "Ge", "Ge", "Ge", "Cr", "Cr", "Cr", "Cr", "Ge", "Cr", "Cr", "Cr", "Cr", "Cr", "Cr", "Ge", "Ge", "Cr", "Cr", "Cr", "Cr", "Cr", "Cr", "Cr", "Ge", "Cr", "Ge", "Cr", "Cr", "Cr", "Cr", "Ge", "Ge", "Ge", "Ge", "Cr", "Cr", "Cr", "Cr", "Cr", "Cr", "Cr", "Cr", "Cr", "Cr", "Cr", "Cr", "Cr", "Cr", "Cr", "Cr", "Cr", "Cr", "Cr", "Cr", "Ge", "Ge", "Ge", "Ge", "Cr", "Cr", "Cr", "Cr", "Ge", "Ge", "Ge", "Ge", "Cr", "Cr", "Cr", "Cr", "Cr", "Cr", "Cr", "Cr", "Cr", "Cr", "Cr", "Cr", "Cr", "Cr", "Cr", "Cr", "Cr", "Cr", "Cr", "Cr", "Ge", "Ge", "Ge", "Ge"], "cartesian_positions_angstrom": [[-1.142, 5.6, -15.215], [-3.176, 11.789, -15.185], [-5.288, 7.653, -15.212], [0.94, 9.747, -15.188], [-3.087, 9.149, -14.31], [-1.236, 8.24, -14.29], [0.813, 2.021, -14.245], [-5.16, 4.985, -14.226], [-3.339, 4.07, -14.224], [-1.002, 2.949, -14.215], [1.039, 7.117, -14.142], [2.933, 6.15, -14.17], [3.066, 8.713, -14.148], [0.942, 4.585, -13.972], [-3.2, 6.612, -14.024], [-1.138, 10.766, -13.993], [-5.349, 7.597, -13.157], [0.99, 9.75, -13.074], [-1.12, 5.614, -13.054], [-3.213, 11.719, -12.939], [-6.403, 5.521, -12.185], [-4.076, 9.429, -12.167], [-2.161, 3.582, -12.133], [-0.359, 7.808, -12.108], [2.511, 7.582, -11.637], [-2.167, 10.866, -10.537], [-1.937, 6.067, -10.45], [-2.089, 1.746, -10.182], [-6.157, 7.041, -10.012], [2.067, 5.694, -9.73], [-3.993, 6.278, -8.685], [-0.132, 10.403, -8.728], [0.009, 2.123, -8.606], [-0.004, 6.184, -8.501], [-4.14, 10.37, -8.539], [-4.173, 4.158, -7.338], [-4.072, 8.284, -7.213], [-0.014, 0.033, -7.241], [-0.045, 4.116, -7.154], [-0.01, 8.373, -7.282], [-6.226, 4.158, -5.928], [-6.205, 8.294, -5.904], [2.059, 8.334, -5.915], [-2.147, 4.155, -5.891], [-2.029, 8.31, -5.872], [-2.078, 10.389, -4.298], [-6.233, 6.233, -4.298], [2.078, 6.233, -4.298], [-2.078, 2.078, -4.298], [-2.078, 6.233, -4.298], [-4.156, 2.078, -2.695], [-4.156, 6.233, -2.695], [-4.156, 10.389, -2.695], [0.0, 2.078, -2.695], [0.0, 6.233, -2.695], [-4.156, 4.156, -1.348], [-4.156, 8.311, -1.348], [0.0, 0.0, -1.348], [0.0, 4.156, -1.348], [0.0, 8.311, -1.348], [-6.233, 4.156, 0.0], [-6.233, 8.311, 0.0], [2.078, 8.311, 0.0], [-2.078, 4.156, 0.0], [-2.078, 8.311, 0.0], [-2.078, 10.389, 1.603], [-6.233, 6.233, 1.603], [2.078, 6.233, 1.603], [-2.078, 2.078, 1.603], [-2.078, 6.233, 1.603], [-4.156, 2.078, 3.206], [-4.156, 6.233, 3.206], [-4.156, 10.389, 3.206], [0.0, 2.078, 3.206], [0.0, 6.233, 3.206], [-4.156, 4.156, 4.554], [-4.156, 8.311, 4.554], [0.0, 0.0, 4.554], [0.0, 4.156, 4.554], [0.0, 8.311, 4.554], [-6.198, 4.068, 5.932], [-6.221, 8.243, 5.865], [2.066, 8.386, 5.873], [-2.113, 4.26, 5.93], [-2.078, 8.299, 5.912], [2.077, 6.231, 7.325], [-2.276, 2.171, 7.481], [-6.075, 6.164, 7.492], [-1.94, 10.3, 7.608], [-2.214, 6.316, 7.648], [-0.021, 2.071, 8.796], [0.063, 6.327, 8.967], [-4.198, 10.259, 8.95], [0.048, 10.3, 9.396], [-4.226, 6.348, 9.426], [4.077, 8.265, 9.975], [0.097, 4.156, 10.016], [-4.275, 4.137, 10.753], [0.304, 8.031, 10.802], [-4.372, 8.652, 10.864], [-2.049, 8.124, 11.313], [-1.862, 3.888, 11.395], [-6.597, 4.725, 11.431], [1.544, 4.73, 11.893], [2.663, 7.923, 11.933], [-3.09, 6.127, 12.283], [-5.012, 9.909, 13.253], [0.951, 6.769, 13.272], [0.962, 9.421, 13.371], [-2.989, 11.384, 13.297], [-5.113, 7.19, 13.327], [-3.21, 8.865, 13.354], [-5.045, 4.636, 13.36], [-0.885, 7.712, 13.386], [-3.172, 3.624, 13.426], [-0.989, 5.184, 13.376], [-0.987, 2.434, 13.384], [-7.302, 5.835, 13.449], [1.09, 4.119, 14.276], [3.151, 8.288, 14.331], [-3.054, 6.199, 14.39], [-1.042, 10.372, 14.418], [2.096, 6.21, 15.485], [-2.063, 8.299, 15.544], [-6.74, 4.177, 15.541], [-4.633, 8.306, 15.553], [0.528, 8.278, 15.586], [-2.565, 2.105, 15.59], [-1.57, 4.132, 15.562], [-5.686, 6.203, 15.572], [-3.631, 10.369, 15.58], [-4.153, 4.157, 15.625], [-0.491, 6.252, 15.603], [0.003, 2.084, 15.618], [3.133, 8.277, 16.615], [-1.034, 10.369, 16.615], [1.075, 4.164, 16.621], [-3.086, 6.226, 16.724], [-3.093, 11.432, 17.794], [1.063, 9.338, 17.797], [-5.177, 7.275, 17.804], [-1.002, 5.167, 17.812], [-1.032, 2.586, 17.822], [-5.188, 4.668, 17.833], [1.069, 6.74, 17.795], [-3.1, 8.84, 17.793], [-7.234, 5.708, 17.813], [-3.088, 3.615, 17.828], [-5.169, 9.868, 17.785], [-0.999, 7.78, 17.79], [3.138, 8.299, 18.912], [-1.014, 10.387, 18.93], [1.074, 4.152, 18.896], [-3.092, 6.224, 18.902], [-6.719, 4.166, 20.052], [-2.563, 2.086, 20.04], [-4.632, 8.328, 20.047], [-0.483, 6.248, 20.043], [-5.698, 6.203, 20.052], [-1.544, 4.127, 20.053], [-3.622, 10.367, 20.041], [0.539, 8.282, 20.037], [0.026, 2.073, 20.05], [-4.126, 4.152, 20.066], [2.103, 6.223, 20.046], [-2.05, 8.301, 20.045], [3.149, 8.303, 21.168], [-1.019, 10.384, 21.168], [1.062, 4.149, 21.178], [-3.092, 6.23, 21.193], [-3.092, 11.421, 22.296], [1.061, 9.337, 22.264], [-5.171, 7.266, 22.276], [-1.012, 5.193, 22.274], [-1.021, 2.593, 22.293], [-5.184, 4.673, 22.298], [1.063, 6.747, 22.294], [-3.096, 8.825, 22.296], [-7.24, 5.699, 22.293], [-3.082, 3.62, 22.299], [-5.164, 9.866, 22.293], [-1.012, 7.787, 22.3], [3.139, 8.309, 23.403], [-1.015, 10.377, 23.392], [1.068, 4.15, 23.398], [-3.093, 6.228, 23.408], [-6.736, 4.136, 24.581], [-2.589, 2.031, 24.512], [-4.657, 8.299, 24.498], [-0.51, 6.184, 24.534], [-5.684, 6.243, 24.53], [-1.511, 4.188, 24.522], [-3.594, 10.415, 24.556], [0.561, 8.338, 24.527], [0.035, 2.069, 24.548], [-4.136, 4.16, 24.543], [2.104, 6.234, 24.557], [-2.053, 8.291, 24.558]]}}], "notes_on_the_results": {"notes": ["in cell 1 the two interfaces together are rich in the semiconductor's anions, as the search could choose among a face's endings and add atoms; a real contact with fewer to draw on could have another barrier", "the search could add or remove atoms at the chemical potentials given, as if from a reservoir, and the interface energy includes what that gained; had the two crystals been their only source, with pure elements left over or the alloy's proportions shifted, the same cells would give 1.96 J/m², or less if those elements reacted in turn", "along (001) this ordered alloy is a stack of pure planes, and the search tried only three of each face's four endings, so which parent compound's layer meets the contact, and a surplus of up to a plane, may come from that limit or from only a slight preference"]}, "run_times": ["structure search with the learned potential PET-MAD (198 atoms): 1,419 s on 16 vCPUs (AMD EPYC).", "r²SCAN relaxation in our DFT code (198 atoms): 259 s on 60 vCPUs (AMD EPYC).", "r²SCAN single point in our DFT code (198 atoms): 763 s on 60 vCPUs (AMD EPYC)."]}